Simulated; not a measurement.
{"formula": "CaLaY4", "space_group": "C2/m", "property": "relaxed structure and formation energy", "method": {"name": "r²SCAN", "program": "dft", "known_error": "On alloys and other crystals with few anions or none in our tests, it missed measured formation enthalpies by 0.05 eV per atom and volumes by 1.5% on average. Its competing phases and elements may have used any of our builds. Put on one zero, their energies agreed within 0.13 meV per atom in nine of ten, but about one magnetic run in fifty ended in another state."}, "notes": ["A learned potential took the relaxation's first steps, and DFT finished it. No distortion of lower symmetry was looked for, except any that an order of spins or orbitals brings, so the crystal may be unstable against one.", "The hull is built from a list of measured and predicted phases of these elements, in the same method. Most of those were relaxed by a learned potential and then loosely by DFT, which in a few left the potential's cell as it was.", "In our tests the cohesive energies of 22 transition metals missed by 0.4 eV per atom on average, and a compound carries its elements' errors in proportion.", "The states at the Fermi level are averaged over about 0.1 eV.", "A label such as Y1 counts that element's sites, in the structure's order.", "The formation energy is relative to fcc Ca, double hcp La and hcp Y (ferromagnetic in r²SCAN, unlike the real metal; the moments lower that metal by about 40 meV per Y atom).", "Our list of phases has no other structure of this formula, so none was compared.", "r²SCAN can give a metal moments that are too large, or that the real one lacks, and can choose the wrong order."], "structure": {"cell": {"a": 18.013, "b": 3.696, "c": 6.418, "beta": 96.76}, "sites": [["Ca", "2a", 0, 0, 0], ["La", "2d", 0, 0.5, 0.5], ["Y", "4i", 0.1692, 0, 0.3932], ["Y", "4i", 0.3286, 0, 0.1114]], "relaxed_in": "r²SCAN", "before_relaxation": {"source": "a calculated one from the Alexandria database", "space_group": "C2/m", "cell": {"a": 17.763, "b": 3.661, "c": 6.369, "beta": 96.81}, "sites": [["Ca", "2a", 0, 0, 0], ["La", "2d", 0, 0.5, 0.5], ["Y", "4i", 0.1694, 0, 0.393], ["Y", "4i", 0.3278, 0, 0.1121]]}}, "values": {"formation_energy_eV_per_atom": 0.048, "energy_above_hull_meV_per_atom": 48, "cohesive_energy_eV_per_atom": 3.7, "band_gap_eV": 0.0, "states_at_fermi_level_per_eV_per_atom": 0.94, "unenhanced_sommerfeld_coefficient_mJ_per_K2_per_mol_of_atoms": 2.21, "density_g_per_cm3": 4.18, "volume_Å3_per_atom": 35.36, "magnetic_order": "antiferromagnetic", "kind_of_order_is_decided_in_this_method": true, "net_moment_μB_per_formula_unit": 0.0, "dimensions_of_bonding": 3, "is_polar": false, "nearest_neighbours_Å": {"Y–Y": 3.54, "Ca–Ca": 3.7, "La–La": 3.7}, "neighbours": {"Ca": "2 Ca at 3.70 Å, 4 La at 3.70 Å and 6 Y (2 at 3.72 and 4 at 3.74 Å) [cuboctahedron]", "La": "2 La at 3.70 Å, 6 Y (4 at 3.70 and 2 at 3.73 Å) and 4 Ca at 3.70 Å [cuboctahedron]", "Y1": "9 Y at 3.57 to 3.73 Å, 2 La at 3.70 Å and 1 Ca at 3.72 Å [anticuboctahedron]", "Y2": "9 Y at 3.54 to 3.73 Å, 1 La at 3.73 Å and 2 Ca at 3.74 Å [anticuboctahedron]"}, "lowest_mixture_of_other_formulas": [{"formula": "Y", "share_of_atoms": 0.667}, {"formula": "Ca", "share_of_atoms": 0.167}, {"formula": "La", "share_of_atoms": 0.167}], "energy_above_that_mixture_meV_per_atom": 48}, "run_times": {"relaxation_and_ground_state": ["The learned potential PET-MAD, first guess at the structure, which DFT may not use (6 atoms): 17 s on 4 vCPUs (Intel Xeon).", "r²SCAN single point (6 atoms, 48 k-points, spin-polarised): 3.3 min on 4 vCPUs (AMD EPYC).", "r²SCAN relaxation, 5 runs (6 atoms, spin-polarised): from 24 s (200 k-points, 5 steps) to 74 s (450 k-points, 4 steps) on 16 vCPUs (AMD EPYC), summing to 3.9 min.", "r²SCAN single point, 11 runs (6 atoms, 225 k-points, light settings): from 14 s to 84 s (spin-polarised) on 4 vCPUs (AMD EPYC), summing to 10 min.", "r²SCAN single point, 24 runs (spin-polarised, light settings): from 10 s (6 atoms, 270 k-points) to 38 s (12 atoms, 144 k-points) on 16 vCPUs (AMD EPYC), summing to 9.1 min.", "r²SCAN single point with band energies (6 atoms, 450 k-points, bands at 294 k-points, spin-polarised): 52 s on 16 vCPUs (AMD EPYC).", "Together these used 4.6 vCPU-hours."]}}